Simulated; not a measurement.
{"formula": "Na2Ba3Cr4F20", "space_group": "P2_1/c", "property": "refractive index and optical absorption", "method": {"name": "r²SCAN+U by independent particles, moved to HSE06's gap, without excitons, local fields, phonons or spin–orbit coupling", "program": "dft", "known_error": "We have no test on magnets, and in our tests on 54 other crystals with direct gaps over 1.2 eV, it missed the refractive index measured below the gap by 3% on average."}, "notes": ["In a magnet one shift for all transitions is crude, and those within an ion's own shell, which colour many such crystals, are missing.", "The onsets share the error of HSE06's gap. In our tests on 44 magnetic insulators of 3d metals, HSE06 missed the measured gap, mostly an edge of absorption, by 0.7 eV on average, and was usually too wide.", "The remaining notes are on the crystal's structure and ground state.", "In our tests on five chlorides and bromides, the gap in r²SCAN with a U was up to 1.5 eV too narrow. We have tested no fluoride, whose gap may be several eV too narrow.", "r²SCAN+U can choose the wrong magnetic order, or give one to a crystal that really has none."], "caution": "The crystal's structure or ground state is in some doubt; see the notes after the results.", "values": {"refractive_index_at_long_wavelengths": 1.52, "electronic_permittivity": 2.3, "refractive_index_at_589_nm": 1.53, "refractive_index_at_589_nm_by_polarisation": {"at 11° from a": 1.52, "at 26° from c": 1.52, "along b": 1.53}, "birefringence_at_long_wavelengths": 0.011, "birefringence_at_589_nm": 0.011, "abbe_number": 73, "onset_of_direct_absorption_at_1_per_μm_eV": 5.66, "onset_above_band_gap_eV": 0.19, "onset_of_direct_absorption_at_10_per_μm_eV": 8.21, "direct_absorption_at_589_nm_per_μm": 0, "efficiency_of_an_ideal_solar_cell_0.5_μm_thick_by_direct_absorption_percent": 0.0}, "structure": {"cell": {"a": 5.408, "b": 20.694, "c": 9.007, "beta": 126.14}, "sites": [["Na", "4e", 0.2006, 0.0904, 0.7229], ["Ba", "2a", 0, 0, 0], ["Ba", "4e", 0.0282, 0.223, 0.0036], ["Cr", "4e", 0.3122, 0.6034, 0.2897], ["Cr", "4e", 0.5011, 0.6382, 0.9702], ["F", "4e", 0.1022, 0.0981, 0.4355], ["F", "4e", 0.1167, 0.6781, 0.8615], ["F", "4e", 0.1681, 0.6117, 0.4352], ["F", "4e", 0.2795, 0.1076, -0.0052], ["F", "4e", 0.3018, 0.5671, 0.8094], ["F", "4e", 0.2994, 0.2104, 0.3707], ["F", "4e", 0.3174, 0.512, 0.3139], ["F", "4e", 0.3314, 0.6942, 0.2742], ["F", "4e", 0.4622, 0.1782, 0.7054], ["F", "4e", 0.4814, 0.592, 0.1515]], "relaxed_in": "r²SCAN+U (U = 1 eV on Cr)", "starting_structure": "a measured one from the Crystallography Open Database"}, "ground_state": {"method": "r²SCAN+U", "program": "dft", "energy_above_hull_meV_per_atom": 0, "magnetic_order": "ferromagnetic", "kind_of_order_is_decided_in_this_method": false}, "notes_on_the_results": {"notes": ["Every transition is moved up by 1.78 eV, which makes the least direct gap 5.48 eV, as in HSE06. That is also its band gap.", "The transition across r²SCAN+U's least direct gap, at Γ, is forbidden or nearly so: its Kane energy 2|p|²/m is under 0.01 eV. No transition at that point up to 3.0 eV higher has a mean Kane energy of 1 eV.", "Some polarisation reaches 1 per μm at 5.58 eV, and at 6.45 eV all of them do, a spread of 0.87 eV. The first polarisation lies nearly perpendicular to the ab plane and the last along b, 90° apart. In between, the strongest absorption falls back to 0.90 per μm, at 5.64 eV.", "Up to 12 eV, the mean ε₂, smoothed by 0.1 eV, has peaks of 0.16 at 6.4 eV and 2.9 at 9.7 eV.", "The remaining notes are on the crystal's structure and ground state.", "The magnetic order is undecided, since the lowest states are too close to rank with confidence."]}, "run_times": {"this_property": ["HSE06 single point with band energies (58 atoms, 8 k-points, bands at 4 k-points, spin-polarised): 95 s on 32 vCPUs (AMD EPYC).", "r²SCAN+U single point with independent-particle optics (58 atoms, 48 k-points, 12-point k-mesh for the optics, 499 bands, k·p interpolation between the k-points, spin-polarised): 3.4 min on 16 vCPUs (AMD EPYC).", "r²SCAN+U single point with independent-particle optics (58 atoms, 48 k-points, 1 k-point for the optics, 169 empty bands, spin-polarised): 5.5 min on 16 vCPUs (AMD EPYC).", "Together these used 3.2 vCPU-hours."]}}